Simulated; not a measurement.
{"formula": "K2Pd3Se4", "space_group": "Fddd", "property": "spin–orbit splittings at the band edges", "method": {"name": "r²SCAN with spin–orbit coupling", "program": "dft", "known_error": "In our tests on 11 semiconductors with no atom heavier than tellurium, r²SCAN's split-off energies were typically 5% under the measured ones (in Carrier and Wei, arXiv:cond-mat/0403409), while its gaps are usually too narrow, and its spin splittings have had only one test against measurement (Sakano et al., arXiv:1205.3005)."}, "notes": ["The bands, and so the gap, were made self-consistent with spin–orbit coupling, with no atom moved.", "The crystal has an inversion, which with time reversal keeps every level twofold, so no band's spins are split.", "Coordinates of k are in the reciprocal axes of the conventional cell."], "caution": "The crystal's structure or ground state is in some doubt; see the notes after the results.", "structure": {"origin_choice": 2, "cell": {"a": 6.32, "b": 10.888, "c": 25.973}, "sites": [["K", "16g", 0.125, 0.125, 0.5513], ["Pd", "8a", 0.125, 0.125, 0.125], ["Pd", "16g", 0.125, 0.125, 0.3741], ["Se", "32h", 0.1189, 0.2922, 0.0609]], "relaxed_in": "r²SCAN+rVV10", "starting_structure": "a calculated one from the Materials Project"}, "values": {"r²SCAN_gap_without_the_coupling_eV": 0.92, "r²SCAN_gap_with_the_coupling_eV": 0.91, "valence_top_at": "near k = (0.68, 0, 0.04)", "conduction_bottom_at": "near k = (0.25, 0.69, 0.01)", "valence_spin_splitting_meV": 0, "valence_spin_splitting_coefficient_α_eV_Å": 0, "conduction_spin_splitting_meV": 0, "conduction_spin_splitting_coefficient_α_eV_Å": 0}, "ground_state": {"method": "r²SCAN+rVV10", "program": "dft", "energy_above_hull_meV_per_atom": 0, "magnetic_order": "none"}, "notes_on_the_results": {"notes": ["Without the coupling, neither edge is a threefold level that lies clear of the other bands, so no split-off energy is given.", "The remaining notes are on the crystal's structure and ground state.", "An estimate puts this formula's other structure higher. It rests on a stored DFT result in the DFT code's r²SCAN, shifted by a fit to the scale of the DFT code's r²SCAN+rVV10. Only the shift depends on a structure that a learned potential relaxed.", "At its size, the gap in r²SCAN+rVV10 is typically 20 to 40% too narrow, by our tests, and can be under half the real one."]}, "run_times": {"this_property": ["r²SCAN single point, 2 runs (18 atoms): 21 s (24 k-points) and 45 s (96 k-points) on 4 vCPUs (AMD EPYC).", "r²SCAN single point with band energies, 3 runs (18 atoms, 75 k-points): from 14 s (bands at 30 k-points) to 24 s (bands at 85 k-points) on 16 vCPUs (AMD EPYC), summing to 59 s.", "r²SCAN+SOC single point with band energies (18 atoms, 48 k-points, with a search for the band edges over many further k-points): 40 s on 16 vCPUs (AMD EPYC).", "Together these used 31 vCPU-minutes."]}}